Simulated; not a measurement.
{"formula": "Cs2RbMnCl6", "space_group": "I4/mmm", "property": "magnetic ordering temperature, exchange couplings and magnons", "method": {"name": "r²SCAN+U+rVV10 (U = 1.7 eV on Mn) fit to collinear orders' energies, with a classical Monte Carlo", "program": "The DFT code and UppASD 6.0.2", "known_error": "On oxides and fluorides with a U it was mostly too low, and came within a quarter of the measured ordering temperature for 7 of 9 in our first test but only 1 of 11 in a second, where it gave 0.1 to 2 times the measured one, and it was far too high for a ferromagnetic iodide."}, "notes": ["These values belong to the calculated collinear order, which may well not be the real one, and another order would have others.", "The couplings are from the energies of collinear orders, with the relaxed crystal held. 10 runs were made, in cells of up to 40 atoms. The k-meshes have 16 to 36 points.", "The Curie–Weiss temperature is much rougher than an ordering temperature, and can have the wrong sign where couplings compete.", "With the same couplings, quantum spins S would have mean-field and Curie–Weiss temperatures (S + 1)/S times as large as these classical ones.", "With a U the couplings and magnons may still be too strong. Classical spins order too low, which can hide that in the temperature.", "The remaining notes are on the crystal's structure and ground state.", "In our tests on five chlorides and bromides, the gap in r²SCAN with a U was up to 1.5 eV too narrow.", "r²SCAN+U+rVV10 can choose the wrong magnetic order, or give one to a crystal that really has none."], "caution": "Some of these results are doubtful; see the notes after them.", "values": {"curie_temperature_K": null}, "structure": {"cell": {"a": 7.54, "c": 11.209}, "sites": [["Cs", "4d", 0, 0.5, 0.25], ["Rb", "2a", 0, 0, 0], ["Mn", "2b", 0, 0, 0.5], ["Cl", "4e", 0, 0, 0.2712], ["Cl", "8h", 0.2836, 0.2836, 0]], "relaxed_in": "r²SCAN+U+rVV10 (U = 1.7 eV on Mn)", "starting_structure": "a calculated one from the Open Quantum Materials Database"}, "ground_state": {"method": "r²SCAN+U+rVV10", "program": "dft", "energy_above_hull_meV_per_atom": 33, "magnetic_order": "ferromagnetic", "kind_of_order_is_decided_in_this_method": false}, "notes_on_the_results": {"notes": ["The fit is too poor for any of the figures below to be given as a value. Such a misfit comes from couplings of more than two spins, from orbitals that are filled differently in different orders, or from longer couplings than could be fitted.", "They are fitted to E = −Σ J e·e over pairs of unit vectors, so a positive J favours parallel spins. There are 2 couplings, out to 7.7 Å, which take in those of longer bonds. Of the couplings, 1 is too small to tell from none, and taken as none. The fit misses the energies by 0.11 meV per spin, where those energies span 0.68 meV per spin. The spins are Mn 4.0 μB, by the orders' net moments.", "The chief couplings in meV, each with the first atom's number of such neighbours: Mn–Mn +0.08 (8 at 7.74 Å).", "All of one atom's couplings add up to: Mn +0.61 meV.", "In the model this order is stable against every small turn, so no spiral, canting or other order lies lower.", "In a classical Monte Carlo (UppASD) it orders at 1.8 K, against 2.3 K in mean field. The Curie–Weiss temperature is +2.3 K for these classical spins.", "Magnons, by UppASD's linear spin-wave theory without anisotropy: their band is 0.61 meV wide, and the stiffness D of ħω = Dq² is 2.8 meV Å², the geometric mean of three principal values that run from 2.2 to 4.8. That is an exchange stiffness A of 0.01 pJ/m.", "The remaining notes are on the crystal's structure and ground state.", "The magnetic order is undecided, since the lowest states are too close to rank with confidence. The spins lie 7.5 Å or more apart and hardly couple, so they would be paramagnetic at all but the lowest temperatures.", "The gap depends on the order: in r²SCAN+U+rVV10 and on the same k-points, another state, with opposed spins and no net moment, has a gap that is 0.08 eV wider."]}, "run_times": {"this_property": ["r²SCAN+U+rVV10 single point, 10 runs (spin-polarised): from 8 s (20 atoms, 32 k-points) to 67 s (40 atoms, 16 k-points) on 16 vCPUs, summing to 4.6 min.", "UppASD, classical Heisenberg Monte Carlo temperature scan with the model's ground state and spin waves (1 spin and 4 couplings per cell, supercells of some thousands of spins): 30 s on 16 vCPUs (AMD EPYC).", "Together these used 82 vCPU-minutes."]}}